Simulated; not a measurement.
{"formula": "TmAl3(BO3)4", "space_group": "R32", "property": "Seebeck coefficient against doping and temperature", "of": {"carriers": "electrons"}, "method": {"name": "Boltzmann equation at a constant relaxation time, on HSE06's bands without spin–orbit coupling, as our own script fitted them to its levels and r²SCAN's", "program": "Our DFT code and BoltzTraP2 26.3.1", "known_error": "In our only tests with gaps over 1 eV in r²SCAN, on three oxides and TiCoSb, whose gaps reach 2.2 eV, it fell short of all 14 measured coefficients, typically by a third. Those tests were with spin–orbit coupling."}, "notes": ["BoltzTraP2 interpolated the bands from 91 k-points that symmetry leaves distinct, and misses further points near the edges by about 2 meV.", "Each mass is that of one parabolic band with as many electrons and the same conductivity or Seebeck coefficient.", "The values without an axis are for grains of all orientations side by side.", "While one sign of carrier conducts, the coefficient depends on how the relaxation time changes with energy, and not on its length. The second set of values has scattering in proportion to the density of states, which in doped crystals missed measurements by more, nearly always falling short, and sometimes had the wrong sign.", "The highest power factor is sought among the dopings of 10¹⁷ to 10²¹ per cm³ that give the coefficient the carriers' own sign, and leave the Fermi level within 0.5 eV of the gap.", "Doping only moves the Fermi level in the static crystal's bands, which is crude at 10²¹ per cm³. Phonon drag and polarons are left out, and whether the crystal can be so doped or so heated isn't calculated.", "The remaining notes are on the crystal's structure and ground state.", "Tm is calculated as trivalent, with its 4f electrons held in the core, so their moment and levels are left out. Its PAW file is pslibrary's, regenerated with an added f projector that was set by agreement with VASP.", "Tm's empty 4f level may really lie below the conduction band, and narrow the gap.", "The gap in r²SCAN is usually too narrow, unless a real 4f level lies inside it."], "caution": "Some of these results are doubtful; see the notes after them.", "values": {"net_doping_per_cm3": [1e+18, 1e+19, 1e+20, 1e+21], "seebeck_coefficient_microvolt_per_K": {"300 K": [-659, -462, -268, -102], "600 K": [-739, -540, -343, -150], "900 K": [-768, -570, -371, -172]}, "seebeck_coefficient_with_scattering_by_density_of_states_microvolt_per_K": {"300 K": [-591, -393, -203, -64], "600 K": [-689, -491, -295, -116], "900 K": [-734, -536, -339, -146]}, "seebeck_coefficient_by_axis_microvolt_per_K": {"a": {"300 K": [-649, -451, -257, -91], "600 K": [-730, -531, -334, -144], "900 K": [-765, -567, -369, -172]}, "c": {"300 K": [-665, -467, -274, -107], "600 K": [-743, -544, -347, -153], "900 K": [-770, -571, -373, -172]}}, "conductivity_over_relaxation_time_1e18_per_ohm_m_s": {"300 K": [0.013, 0.13, 1.3, 10], "600 K": [0.0098, 0.098, 0.97, 8.5], "900 K": [0.0077, 0.077, 0.76, 6.8]}, "conductivity_over_relaxation_time_by_axis_1e18_per_ohm_m_s": {"a": {"300 K": [0.0067, 0.067, 0.64, 4.8], "600 K": [0.0047, 0.046, 0.46, 3.8], "900 K": [0.0036, 0.035, 0.35, 3.1]}, "c": {"300 K": [0.025, 0.25, 2.5, 22], "600 K": [0.02, 0.2, 2.0, 18], "900 K": [0.016, 0.16, 1.6, 14]}}, "fermi_level_above_the_conduction_band_bottom_eV": {"300 K": [-0.13, -0.07, -0.01, 0.08], "600 K": [-0.33, -0.21, -0.09, 0.05], "900 K": [-0.55, -0.37, -0.19, 0.01]}, "conductivity_mass_in_electron_masses": {"300 K": [2.2, 2.2, 2.2, 2.7], "600 K": [2.9, 2.9, 2.9, 3.3], "900 K": [3.6, 3.7, 3.7, 4.1]}, "seebeck_mass_in_electron_masses": {"300 K": [3.6, 3.6, 3.7, 3.7], "600 K": [3.3, 3.3, 3.3, 3.1], "900 K": [2.8, 2.8, 2.8, 2.5]}, "highest_power_factor_over_relaxation_time_1e10_W_per_m_K2_s": {"300 K": 12, "600 K": 20, "900 K": 21}, "doping_at_that_power_factor_per_cm3": {"300 K": 5e+20, "600 K": 7e+20, "900 K": 8e+20}, "seebeck_coefficient_at_that_power_factor_microvolt_per_K": {"300 K": -152, "600 K": -182, "900 K": -192}, "gap_of_these_bands_eV": 7.63}, "structure": {"cell": {"a": 9.261, "c": 7.19}, "sites": [["Tm", "3a", 0, 0, 0], ["Al", "9d", 0.4445, 0, 0], ["B", "3b", 0, 0, 0.5], ["B", "9e", 0.5562, 0, 0.5], ["O", "9e", 0.1488, 0, 0.5], ["O", "9e", 0.408, 0, 0.5], ["O", "18f", 0.0327, 0.8173, 0.186]], "relaxed_in": "r²SCAN", "starting_structure": "a measured one from the Crystallography Open Database"}, "ground_state": {"method": "r²SCAN", "program": "our DFT code", "energy_above_hull_meV_per_atom": 0, "magnetic_order_without_4f_moments": "none"}, "notes_on_the_results": {"notes": ["The bands are r²SCAN's, corrected by a fit to HSE06's own levels at 56 k-points. Near the edges the fit misses a point that is left out of it by about 4 meV, on average.", "The bands have a gap of 7.63 eV, against a gap of 6.41 eV in r²SCAN. The 4f electrons of Tm are held in the core. That leaves out their moments, which would scatter the carriers, and their levels, which may lie in the gap and trap them.", "Within 0.3 eV of their bottom, the conduction bands have minima at a point near k = (0.01, 0, 0.6) (2 valleys). Here k is in the reciprocal axes of the conventional cell. Valleys with a barrier of under 15 meV between them count as one.", "These bands leave out spin–orbit coupling, which our DFT code can't give with the PAW files that we made to hold 4f in the core. It would change the coefficient wherever it splits or moves a band's edge. In VASP's r²SCAN, the bands have a gap of 6.40 eV with it, and a gap of 6.42 eV without."]}, "run_times": {"this_property": ["Our DFT code, r²SCAN single point with band energies, 3 runs (20 atoms, 4×4×4 k-mesh): from 19 s (bands at 8 k-points) to 31 s (bands at 34 k-points) on 4 vCPUs (Intel Xeon), summing to 78 s.", "Our DFT code, r²SCAN single point with band energies (20 atoms, 4×4×4 k-mesh, bands at 91 k-points): 10 s on 16 vCPUs (AMD EPYC).", "Gaussian-process model of a hybrid's correction to the bands, 3 runs: 1 to 2 s each on 4 vCPUs (Intel Xeon), summing to 4 s.", "Our DFT code, HSE06 single point with band energies, 2 runs (20 atoms, 28 k-points, light settings): 1.7 min (bands at 20 k-points) and 2.1 min (bands at 28 k-points) on 16 vCPUs (AMD EPYC).", "BoltzTraP2, band interpolation and Boltzmann transport (20 atoms, 13 bands, 91 irreducible k-points): 6 s on 4 vCPUs (Intel Xeon).", "BoltzTraP2, band interpolation and search for valleys (20 atoms, 13 bands, 91 irreducible k-points): 2 s on 4 vCPUs (Intel Xeon).", "Together these used 71 vCPU-minutes."]}}